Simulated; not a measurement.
{"formula": "BaIn2Ga2", "space_group": "I4/mmm", "property": "Bader charges", "method": {"name": "r²SCAN, with Bader's analysis of the density", "program": "our DFT code", "known_error": "In our tests on over 100 crystals, our DFT code's and VASP's mean charges of an element differed by 0.01 e in the median, and by about 0.3 e at most, in perchlorates, where our DFT code's match a calculation with all the electrons."}, "notes": ["A Bader charge is not an oxidation state: in a salt it's usually smaller, and in an alloy it also counts how the atoms share the space.", "Our own script averages the atoms' charges, and gives any maximum of the density on a bond between two like atoms of a non-metal or metalloid to those atoms.", "Electrons between the atoms, as in an electride, count as an atom's unless the density has a maximum there."], "values": {"mean_charges_e": {"Ba": 1.23, "In": -0.15, "Ga": -0.47}, "mean_basin_volumes_Å3": {"Ba": 27.9, "In": 26.8, "Ga": 24.1}}, "structure": {"cell": {"a": 4.785, "c": 11.318}, "sites": [["Ba", "2a", 0, 0, 0], ["In", "4d", 0, 0.5, 0.25], ["Ga", "4e", 0, 0, 0.3875]], "relaxed_in": "r²SCAN", "starting_structure": "a calculated one from the Alexandria database"}, "ground_state": {"method": "r²SCAN", "program": "our DFT code", "energy_above_hull_meV_per_atom": 1, "magnetic_order": "none"}, "run_times": {"this_property": ["Our DFT code, r²SCAN single point with Bader charges (5 atoms, 864 k-points): 18 s on 4 vCPUs (AMD EPYC)."]}}